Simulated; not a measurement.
{"formula": "Tl4OIF", "space_group": "P2_1/m", "property": "Bader charges", "method": {"name": "r²SCAN+rVV10, with Bader's analysis of the density", "program": "our DFT code", "known_error": "In our tests on over 100 crystals, our DFT code's and VASP's mean charges of an element differed by 0.01 e in the median, and by about 0.3 e at most, in perchlorates, where our DFT code's match a calculation with all the electrons."}, "notes": ["A Bader charge is not an oxidation state: in a salt it's usually smaller, and in an alloy it also counts how the atoms share the space.", "Our own script averages the atoms' charges, and gives any maximum of the density on a bond between two like atoms of a non-metal or metalloid to those atoms.", "The values leave out spin–orbit coupling.", "The remaining notes are on the crystal's structure and ground state.", "The gap in r²SCAN+rVV10 is typically 20 to 30% too narrow, by our tests.", "With spin–orbit coupling a gap in r²SCAN+rVV10 is usually too narrow, so it needn't be nearer the real one than the gap without."], "caution": "The crystal's structure or ground state is in some doubt; see the notes after the results.", "values": {"mean_charges_e": {"Tl": 0.65, "O": -1.18, "I": -0.59, "F": -0.81}, "mean_basin_volumes_Å3": {"Tl": 31.8, "O": 15.5, "I": 44.8, "F": 15.8}}, "structure": {"cell": {"a": 6.527, "b": 7.089, "c": 9.096, "beta": 105.01}, "sites": [["Tl", "2e", 0.0376, 0.25, 0.4534], ["Tl", "2e", 0.1689, 0.25, 0.8795], ["Tl", "4f", 0.4298, 0.5038, 0.2932], ["O", "2e", 0.3235, 0.25, 0.6624], ["I", "2e", 0.7161, 0.25, 0.0459], ["F", "2e", 0.8177, 0.25, 0.6383]], "relaxed_in": "r²SCAN+rVV10", "starting_structure": "a calculated one from the Alexandria database"}, "ground_state": {"method": "r²SCAN+rVV10", "program": "our DFT code", "energy_above_hull_meV_per_atom": 70, "magnetic_order": "none"}, "notes_on_the_results": {"notes": ["The remaining notes are on the crystal's structure and ground state.", "The crystal's strongest bonds, judged by their lengths, formed layers before its relaxation, and now form a three-dimensional network."]}, "run_times": {"this_property": ["Our DFT code, r²SCAN+rVV10 single point with Bader charges (14 atoms, 90 k-points): 26 s on 16 vCPUs (Intel Xeon)."]}}